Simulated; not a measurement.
{"formula": "Rb2CaNiF6", "space_group": "Fm-3m", "property": "electric field gradients and quadrupole couplings", "method": {"name": "r²SCAN+U (U = 2.4 eV on Ni)", "program": "dft", "known_error": "In our tests on 74 crystals, none a known magnet or with a U, 83 quadrupole couplings lay typically 10% from the measured ones, but small ones can be far off, and in four salts with nearly degenerate d orbitals Fe's Mössbauer splittings were mostly 1.6 to 3 times too large."}, "notes": ["The gradients are for atoms at rest. Vzz is the tensor's principal value of largest size.", "The gradients are those of the magnetic state, whose order, uneven filling of the orbitals or slight distortion can give a site a gradient or an asymmetry that the structure's symmetry forbids. Where it makes a site's atoms differ, the largest is given.", "The remaining notes are on the crystal's structure and ground state.", "In our tests on five chlorides and bromides, the gap in r²SCAN with a U was up to 1.5 eV too narrow. We have tested no fluoride, whose gap may be several eV too narrow.", "r²SCAN+U can choose the wrong magnetic order, or give one to a crystal that really has none."], "caution": "The crystal's structure or ground state is in some doubt; see the notes after the results.", "structure": {"cell": {"a": 8.501}, "sites": [["Rb", "8c", 0.25, 0.25, 0.25], ["Ca", "4a", 0, 0, 0], ["Ni", "4b", 0.5, 0.5, 0.5], ["F", "24e", 0.2624, 0, 0]], "relaxed_in": "r²SCAN+U (U = 2.4 eV on Ni)", "starting_structure": "a calculated one from the Alexandria database"}, "values": {"sites": {"Rb": {"Vzz_1e21_V_per_m2": 0.0}, "Ca": {"Vzz_1e21_V_per_m2": 0.0}, "Ni": {"Vzz_1e21_V_per_m2": 0.0}, "F": {"Vzz_1e21_V_per_m2": 5.74, "asymmetry": 0.0, "Vzz_axis": "along ⟨100⟩ (along its bonds to Ca and Ni)"}}}, "ground_state": {"method": "r²SCAN+U", "program": "dft", "energy_above_hull_meV_per_atom": 0, "magnetic_order": "antiferromagnetic", "kind_of_order_is_decided_in_this_method": false}, "notes_on_the_results": {"notes": ["Among the atoms of F, Vzz lies along 3 different directions.", "By Löwdin's projections, F's p orbital along the axis of Vzz holds 1.86 electrons, and the two across it 1.94 each on average. These counts move charge from anions to cations, so they compare only between sites with like neighbours, and to about 0.03 electron. In our tests an imbalance of under 0.2 electron followed the gradient poorly.", "The remaining notes are on the crystal's structure and ground state.", "The magnetic order is undecided, since the lowest states are too close to rank with confidence.", "The gap depends on the order: in r²SCAN+U and on the same k-points, another state, with a net moment of 2.0 μB per formula unit, has a gap that is 0.10 eV narrower."]}, "run_times": {"this_property": ["r²SCAN+U single point with electric field gradients (20 atoms, 108 k-points, spin-polarised): 14 s on 16 vCPUs (AMD EPYC).", "r²SCAN+U single point (20 atoms, 108 k-points, spin-polarised): 13 s on 16 vCPUs (AMD EPYC).", "Together these used 7.2 vCPU-minutes."]}}